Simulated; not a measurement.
{"formula": "CoGe", "space_group": "Pnma", "property": "quasiparticle band gap", "method": {"name": "G₀W₀ from HSE06, without phonons or spin–orbit coupling, but for the values that name the coupling", "program": "VASP 6.6.1", "known_error": "In our tests on 15 magnetic insulators of 3d metals, G₀W₀ from HSE06 was within 0.45 eV of the measured gap, mostly an optical one, in five of divalent manganese, and 0.8 to 1.8 eV too wide in the others, but in one more, which r²SCAN leaves nearly without a gap, it was 1.1 eV too narrow."}, "notes": ["HSE06 can open a false gap in a magnetic chalcogenide, pnictide or intermetallic compound of V, Cr, Fe, Co or Ni that is really a metal, or make a real gap far too wide: in one of our tests three times the measured one.", "VASP gives the quasiparticle levels, in the ground state's magnetic order, and our own scripts extrapolate them in k-points and basis and interpolate them between k-points.", "Coordinates of k are in the reciprocal axes of the conventional cell.", "The remaining notes are on the crystal's structure and ground state.", "r²SCAN can choose the wrong magnetic order, or give one to a crystal that really has none."], "caution": "The crystal's structure or ground state is in some doubt; see the notes after the results.", "structure": {"cell": {"a": 5.471, "b": 3.121, "c": 6.116}, "sites": [["Co", "4c", 0.0026, 0.25, 0.1984], ["Ge", "4c", 0.1947, 0.25, 0.5659]], "relaxed_in": "r²SCAN", "starting_structure": "a calculated one from the Alexandria database"}, "values": {"band_gap_eV": 1.03, "gap_type": "indirect, but nearly direct", "valence_top_at": "near k = (0, 0.29, 0)", "conduction_bottom_at": "near k = (0.5, 0.25, 0.5)", "least_direct_gap_eV": 1.15, "least_direct_gap_at": "near k = (0, 0.29, 0)", "numerical_error_eV": 0.23, "band_gap_with_spin_orbit_eV": 1.02, "band_gap_in_HSE06_eV": 1.21, "quasiparticle_weight_at_valence_top": 0.73, "quasiparticle_weight_at_conduction_bottom": 0.74}, "measured": ["Measured on CoGe (P213): band gap 0 eV (metallic, no gap)."], "ground_state": {"method": "r²SCAN", "program": "our DFT code", "energy_above_hull_meV_per_atom": 0, "band_gap_eV": 0.17, "magnetic_order": "antiferromagnetic"}, "notes_on_the_results": {"notes": ["By their charge within the atoms' spheres, at the nearest k-points that were calculated, the states at the top are 51% Co d and 11% Ge p, and those at the bottom 43% Co d, 13% Ge p and 10% Ge s. In these runs HSE06's own gap is 1.21 eV, and these two states lie 1.32 eV apart in it. The electrons' permittivity ε∞, in the RPA on HSE06's orbitals, is 18.9 on the finest mesh, and 20.4 on the one before. The quasiparticles' weights Z are 0.73 at the top and 0.74 at the bottom.", "Convergence: meshes of 4 and 16 k-points, with the screening and the empty bands cut off at 100 eV, put the two edge states 1.18 eV apart. Extrapolating the mesh changes that by −0.01 eV, and extrapolating the basis by −0.13 eV. These steps are numerical, and only their sum is G₀W₀'s gap. The basis's effect was found by G₀W₀ from r²SCAN+U on a coarse mesh, with cutoffs of up to 400 eV, and carried to these states by a fit on their orbitals. The gap's numerical error is about ±0.23 eV, mostly from interpolating between the mesh's k-points.", "With spin–orbit coupling and the spins along c, the gap is 1.02 eV. The shifts are those of like states in self-consistent r²SCAN+U, at the edges' k-points and others near them in energy. That run has a U of 4 eV, starts from the collinear filling of the d orbitals, and tries no other.", "The remaining notes are on the crystal's structure and ground state.", "Calculated moments can open a gap as narrow as this crystal's in one that is really a metal, as r²SCAN's do in TaSe₂, though a real gap may also be wider."]}, "run_times": {"this_property": ["Our DFT code, r²SCAN single point with band energies (8 atoms, 360 k-points, bands at 2 k-points, spin-polarised): 34 s on 4 vCPUs (AMD EPYC).", "Our DFT code, HSE06 single point with band energies (8 atoms, 72 k-points, bands at 5 k-points, spin-polarised): 33 s on 16 vCPUs (AMD EPYC)."]}}